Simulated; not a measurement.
{"formula": "Fr3NaBr4", "space_group": "Cmmm", "property": "relaxed structure and formation energy", "method": {"name": "r²SCAN+rVV10", "program": "dft", "known_error": "On compounds with a large volume per atom in our tests, it missed measured formation enthalpies by 0.06 eV per atom and volumes by 1.7% on average."}, "notes": ["A learned potential took the relaxation's first steps, and DFT finished it. No distortion of lower symmetry was looked for, except any that an order of spins or orbitals brings, so the crystal may be unstable against one.", "The values with spin–orbit coupling rest on a further run, with no atom moved. All the others leave it out.", "The hull is built from a list of measured and predicted phases of these elements, in the same method. Most of those were relaxed by a learned potential and then loosely by DFT, which in a few left the potential's cell as it was.", "A label such as Fr1 counts that element's sites, in the structure's order.", "The formation energy is relative to bcc Fr (a calculated form, as the solid has never been made), bcc Na and solid Br₂.", "Our list of phases has no other structure of this formula, so none was compared.", "Nearly all the compounds of Fr from which the hull is built are copies of like elements' compounds, so a missing competing phase is likelier than usual.", "Francium has no stable isotope, so this crystal is radioactive.", "The gap of a halide in r²SCAN+rVV10 is typically 25 to 35% too narrow, by our tests.", "With spin–orbit coupling a gap in r²SCAN+rVV10 is usually too narrow, so it needn't be nearer the real one than the gap without."], "structure": {"cell": {"a": 9.98, "b": 14.106, "c": 5.001}, "sites": [["Fr", "2a", 0, 0, 0], ["Fr", "4f", 0.25, 0.25, 0.5], ["Na", "2b", 0.5, 0, 0], ["Br", "4h", 0.2805, 0, 0.5], ["Br", "4i", 0, 0.2822, 0]], "relaxed_in": "r²SCAN+rVV10", "before_relaxation": {"source": "a guess, made by putting other elements into another crystal's structure, with its cell estimated from like compounds, by learned potentials and a fit to DFT's volumes", "space_group": "Cmmm", "cell": {"a": 10.097, "b": 14.206, "c": 5.064}, "sites": [["Fr", "2a", 0, 0, 0], ["Fr", "4f", 0.25, 0.25, 0.5], ["Na", "2b", 0.5, 0, 0], ["Br", "4h", 0.2751, 0, 0.5], ["Br", "4i", 0, 0.2832, 0]]}}, "values": {"formation_energy_eV_per_atom": -1.835, "energy_above_hull_meV_per_atom": 109, "band_gap_eV": 3.95, "gap_is_direct": false, "least_direct_gap_eV": 3.99, "density_g_per_cm3": 4.77, "volume_Å3_per_atom": 44.0, "magnetic_order": "none", "formation_energy_with_spin_orbit_eV_per_atom": -1.835, "band_gap_with_spin_orbit_eV": 3.67, "least_direct_gap_with_spin_orbit_eV": 3.82, "dimensions_of_bonding": 3, "is_polar": false, "nearest_neighbours_Å": {"Na–Br": 3.07, "Fr–Br": 3.54}, "neighbours": {"Fr1": "6 Br (4 at 3.75 and 2 at 3.98 Å) [FrBr₆ octahedron, angles 84 to 96°]", "Fr2": "6 Br (2 at 3.54 and 4 at 3.56 Å) [FrBr₆ octahedron, angles 79 to 101°]", "Na": "6 Br (2 at 3.07 and 4 at 3.32 Å) [NaBr₆ octahedron, angles 82 to 98°]", "Br1": "2 Na at 3.32 Å and 4 Fr (2 at 3.54 and 2 at 3.75 Å)", "Br2": "1 Na at 3.07 Å and 5 Fr (4 at 3.56 and 1 at 3.98 Å)"}, "lowest_mixture_of_other_formulas": [{"formula": "FrBr", "space_group": "Pm-3m", "share_of_atoms": 0.75, "formation_energy_eV_per_atom": -1.992, "structure_is_by_analogy": true}, {"formula": "NaBr", "space_group": "Fm-3m", "share_of_atoms": 0.25, "formation_energy_eV_per_atom": -1.8, "structure_is_from": "the Materials Project"}], "energy_above_that_mixture_meV_per_atom": 109}, "notes_on_the_results": {"notes": ["Through its 6 Br, Na shares edges with 2 Na. That count leaves out Fr.", "The relaxed crystal is itself among the listed phases, one built by analogy with a form of Cs₃NaBr₄.", "No moments survive from a start with parallel spins.", "The band gap is indirect, from the zone-boundary point k = (0, 1, 0.5) to Γ. The least direct gap lies at Γ. Here k is in the reciprocal axes of the conventional cell."]}, "run_times": {"relaxation_and_ground_state": ["The learned potential PET-MAD, first guess at the structure, which DFT may not use (8 atoms): 10 s on 4 vCPUs (AMD EPYC).", "r²SCAN+rVV10 single point, 2 runs (8 atoms): 28 s (16 k-points) and 66 s (32 k-points, spin-polarised) on 4 vCPUs (Intel Xeon).", "r²SCAN+rVV10 relaxation (8 atoms, 32 k-points, 8 steps): 2.6 min on 4 vCPUs (Intel Xeon).", "r²SCAN+rVV10 relaxation (8 atoms, 120 k-points, 2 steps): 34 s on 16 vCPUs (Intel Xeon).", "r²SCAN+rVV10 single point with band energies, 2 runs (8 atoms, 32 k-points): 34 s (bands at 12 k-points) and 41 s (bands at 46 k-points) on 4 vCPUs (Intel Xeon).", "r²SCAN+rVV10+SOC single point with band energies, 2 runs (8 atoms, 16 k-points): 37 s (bands at 11 k-points) and 4.2 min (with a search for the band edges over many further k-points) on 16 vCPUs (Intel Xeon).", "Together these used 1.8 vCPU-hours."]}}